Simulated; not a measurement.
{"formula": "NaEuPt2P2", "space_group": "P6_3/mmc", "property": "magnetic ground state among collinear orders", "method": {"name": "r²SCAN", "program": "dft", "known_error": "On compounds whose moments are Eu's in our tests, it told rightly whether a magnet has a net moment or is an antiferromagnet in 40 of 65, gave a net moment to 25 of the 51 antiferromagnets, and gave moments to all 6 that have no magnetic order. Its competing phases and elements may have used any of our builds. Put on one zero, their energies agreed within 0.13 meV per atom in nine of ten, but about one magnetic run in fifty ended in another state."}, "notes": ["The moments are spins alone, and a site's is that within a sphere whose radius is about 0.4 of its atom's shortest bond.", "The values with spin–orbit coupling rest on a further run, with no atom moved and the spins started along c. All the others leave it out.", "The polarisation is averaged over about 0.1 eV.", "Eu's filled 4f levels lie too high, and can add states of one spin at the Fermi level, so the polarisation may be far too large.", "r²SCAN puts Eu's filled 4f levels too high, which narrows the gap of a compound of divalent Eu or closes it, and its volume can be 5% too small. It also binds trivalent Eu too weakly, by about 0.6 eV for each Eu atom beyond its usual error, in our test against measurement.", "r²SCAN can choose the wrong magnetic order in a metal."], "caution": "Some of these results are doubtful; see the notes after them.", "structure": {"cell": {"a": 4.018, "c": 17.441}, "sites": [["Na", "2a", 0, 0, 0], ["Eu", "2b", 0, 0, 0.25], ["Pt", "4f", "1/3", "2/3", 0.1235], ["P", "4f", "1/3", "2/3", 0.631]], "relaxed_in": "r²SCAN", "starting_structure": "a calculated one, made by putting other elements into a structure from the Materials Project or the Crystallography Open Database and relaxing it with the learned potential PET-OMat"}, "values": {"magnetic_order": "ferromagnetic", "kind_of_order_is_decided_in_this_method": false, "net_moment_μB_per_formula_unit": 6.67, "magnetisation_T": 0.64, "site_moments_μB": {"Eu": 6.66}, "spin_polarisation_at_fermi_level_percent": 39, "with_spin_orbit": {"sizes_of_spin_moments_μB": {"Eu": 6.62}, "net_spin_moment_μB_per_formula_unit": 6.65}, "without_it_on_the_same_k_points": {"sizes_of_spin_moments_μB": {"Eu": 6.67}, "net_spin_moment_μB_per_formula_unit": 6.68}, "list_of_orders": [{"order": "spins opposed in none of the Eu–Eu pairs at 4.02 Å and all at 8.71 Å", "energy_meV_per_magnetic_atom": -0.2}, {"order": "spins opposed in none of the Eu–Eu pairs at 4.02 Å and half at 8.71 Å", "energy_meV_per_magnetic_atom": 0.0}, {"order": "parallel spins", "energy_meV_per_magnetic_atom": 0}, {"order": "spins opposed in 2/3 of the Eu–Eu pairs at 4.02 Å and all at 8.71 Å", "energy_meV_per_magnetic_atom": 1.5}]}, "ground_state": {"method": "r²SCAN", "program": "dft", "energy_above_hull_meV_per_atom": 64}, "notes_on_the_results": {"notes": ["By their coarse meshes of k-points, the list's energies can be several meV off.", "The magnetic order is undecided, since the lowest states are too close to rank with confidence. One of them has opposed spins and no net moment, and the values are for another.", "No state is clearly lower than this one, of those found from seven collinear starts. The list's distances and energies, per Eu, are from rougher runs with fewer k-points, on the structure relaxed from parallel spins. With the two compared states relaxed and with the full k-points, the best other state lies 0.1 meV per Eu lower. That is so slight that parallel spins are shown by convention. The list leaves out further states, from +3.5 up."]}}